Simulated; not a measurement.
{"formula": "VSe2Br2", "space_group": "P-1", "property": "refractive index and optical absorption", "method": {"name": "r²SCAN+rVV10 by independent particles, moved to HSE06's gap, without excitons, local fields, phonons or spin–orbit coupling", "program": "dft", "known_error": "We have no test on magnets, and in our tests on 54 other crystals with direct gaps over 1.2 eV, it missed the refractive index measured below the gap by 3% on average."}, "notes": ["In a magnet one shift for all transitions is crude, and those within an ion's own shell, which colour many such crystals, are missing. Local fields would lower the index and the absorption most for light polarised perpendicular to its layers. In our tests on four layered semiconductors, that index less the one within the layers was 0.2 to 0.6 too high, so a large birefringence may be half the real one, and a small one many times too small or of the wrong sign.", "HSE06 can hold up moments and open a false gap in a compound that is really a metal, as many with one d electron or a mixed valence are.", "The onsets share the error of HSE06's gap. In our tests on 44 magnetic insulators of 3d metals, HSE06 missed the measured gap, mostly an edge of absorption, by 0.7 eV on average, and was usually too wide.", "Coordinates of k are in the reciprocal axes of the conventional cell.", "The remaining notes are on the crystal's structure and ground state.", "Without a U, the gap in r²SCAN+rVV10 of a compound with moments on an open d shell can be several times too narrow.", "r²SCAN+rVV10 can choose the wrong magnetic order, or give one to a crystal that really has none."], "caution": "The crystal's structure or ground state is in some doubt; see the notes after the results.", "structure": {"cell": {"a": 6.571, "b": 6.746, "c": 7.171, "alpha": 67.79, "beta": 69.13, "gamma": 60.93}, "sites": [["V", "2i", 0.136, 0.2246, 0.0012], ["Se", "2i", 0.0815, 0.5869, 0.6877], ["Se", "2i", 0.2512, 0.4661, 0.1168], ["Br", "2i", 0.1649, 0.9884, 0.7693], ["Br", "2i", 0.4147, 0.8572, 0.2319]], "relaxed_in": "r²SCAN+rVV10", "starting_structure": "a guess, made by putting other elements into another crystal's structure, and relaxing or resizing it with learned potentials"}, "values": {"refractive_index_at_long_wavelengths": 2.6, "electronic_permittivity": 6.76, "refractive_index_at_589_nm": 2.94, "refractive_index_at_589_nm_by_polarisation": {"at 9° from c": 2.74, "nearly perpendicular to the ac plane": 2.92, "at 13° from a": 3.15}, "birefringence_at_long_wavelengths": 0.257, "birefringence_at_589_nm": 0.405, "abbe_number": null, "onset_of_direct_absorption_at_1_per_μm_eV": 2.22, "onset_above_band_gap_eV": 0.12, "onset_of_direct_absorption_at_10_per_μm_eV": 2.7, "direct_absorption_at_589_nm_per_μm": 0, "efficiency_of_an_ideal_solar_cell_0.5_μm_thick_by_direct_absorption_percent": 17.3}, "ground_state": {"method": "r²SCAN+rVV10", "program": "dft", "energy_above_hull_meV_per_atom": 68, "magnetic_order": "antiferromagnetic"}, "notes_on_the_results": {"notes": ["Every transition is moved up by 0.84 eV, which makes the least direct gap 2.15 eV, as in HSE06. The band gap in HSE06 is 2.10 eV, and without phonons nothing is absorbed between the two.", "The transition across r²SCAN+rVV10's least direct gap, at the zone-boundary point k = (0.5, 0.5, 0), is weak: its Kane energy 2|p|²/m is 0.03 eV, as a mean over polarisations. The first transition at that point whose mean Kane energy is 1 eV or more lies 2.65 eV higher.", "The polarisations' onsets lie close together: their spread, from where one reaches 1 per μm to where all do, is 0.08 eV.", "Up to 9 eV, the mean ε₂, smoothed by 0.1 eV, has peaks of 10 at 4.1 eV and 3.2 at 8.6 eV.", "The mean index rises by 0.2918 from 656 to 486 nm, for an Abbe number of 6.7, which doesn't count, since the crystal absorbs at or near those wavelengths.", "Sunlight (AM1.5G) offers 12.4 mA/cm² above the band gap of 2.10 eV, of which a film 500 nm thick on a mirror, with no reflection at its front, absorbs 10.5. With only the radiative loss of a perfect absorber with that gap, a film's efficiency would be 17.3%.", "The remaining notes are on the crystal's structure and ground state.", "Against the structure on which the magnetic orders were first compared, the lowest one's relaxation strains the crystal by up to 1.1% and shifts atoms by up to 0.05 Å."]}, "run_times": {"this_property": ["HSE06 single point with band energies (10 atoms, 36 k-points, bands at 9 k-points, spin-polarised): 30 s on 16 vCPUs (AMD EPYC).", "r²SCAN+rVV10 single point with independent-particle optics (10 atoms, 180 k-points, 116 bands, k·p interpolation between the k-points, spin-polarised): 3.8 min on 16 vCPUs (Intel Xeon).", "r²SCAN+rVV10 single point with independent-particle optics (10 atoms, 180 k-points, 1 k-point for the optics, 26 empty bands, spin-polarised): 2.5 min on 16 vCPUs (Intel Xeon).", "Together these used 1.8 vCPU-hours."]}}